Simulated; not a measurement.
{"series": "Sharp joins of Rh and Ru", "what_changes": "their faces or their orientation, and with those the strains of the match", "about": "These values are gathered from the members' own records, and the series may have further members that aren't given here. A pair of members is compared in the methods that have both. The methods disagree on it if two put it in opposite orders, each by more than any stated margin, and it's otherwise too close to tell if one is within that margin. Signs are counted likewise. A percentage is null where the mean size is within the margin. Agreement between methods doesn't show that they're right.", "quantities": [{"quantity": "the specific resistance at 300 K, in fΩ m²", "methods_and_checks": ["Landauer transmission at zero bias between perfect leads, by plane-wave DFT, with every method on one structure. The value is 1/G − (1/G₁ + 1/G₂)/2, where G₁ and G₂ are the ballistic conductances of the two leads alone. This method missed its lab check. On sharp joins of 27 pairs of elemental metals, the main method differed from the resistances measured in cold, mostly sputtered multilayers by a factor of 1.8 on average, with 16 too high, and several off by over threefold. A magnet counted by a quarter of the sum of its two spins' resistances. Without the 4 pairs that mix most in those samples the mean factor was 1.6. Where two pairs' measurements differ by over 75%, it ordered them rightly 83% of the time. Through a layer of h-BN it was many orders of magnitude under the one measurement, whose transferred sheet may not have been in clean contact. We found no usable measurement for a conducting liner, a residue or a compound's join."], "members": [{"member": "Ru(0001) | Rh(111)", "note": "4:4 cells of Ru:Rh, with their closest rows 0° apart and strains of up to 0.3%.", "r²SCAN": 0.34, "PBEsol": 0.341, "LAK": 0.353}, {"member": "Ru(0001) | Rh(111), in a second orientation", "note": "7:7 cells of Ru:Rh, with their closest rows 22° apart and strains of up to 0.3%.", "r²SCAN": 0.557, "PBEsol": 0.546, "LAK": 0.57}], "agreement": {"margin": 0.02, "all methods": {"on_each_member's_sign": {"agree": 2, "disagree": 0}, "on_each_pair's_order": {"agree": 1, "disagree": 0}}, "PBEsol against r²SCAN": {"on_each_member's_sign": {"agree": 2, "disagree": 0}, "on_each_pair's_order": {"agree": 1, "disagree": 0}, "mean_difference": -0.005, "mean_absolute_difference_as_percent_of_the_mean_size": 1.3, "mean_absolute_difference_in_changes_between_members_as_percent_of_their_mean_size": 5.5}, "LAK against r²SCAN": {"on_each_member's_sign": {"agree": 2, "disagree": 0}, "on_each_pair's_order": {"agree": 1, "disagree": 0}, "mean_difference": 0.013, "mean_absolute_difference_as_percent_of_the_mean_size": 2.9, "mean_absolute_difference_in_changes_between_members_as_percent_of_their_mean_size": 0.0}}}, {"quantity": "the work of adhesion (the least, where several interfaces were parted), in J/m²", "methods_and_checks": ["Plane-wave DFT, at 0 K, with the other methods as single points. Works of adhesion missed our lab check, on 12 similar pairs, nearly all with Cu. Clean cells at 0 K differed from the measurements, most of which were made hot, by 99% of their size on average (10 too high)."], "members": [{"member": "Ru(0001) | Rh(111)", "note": "4:4 cells of Ru:Rh, with their closest rows 0° apart and strains of up to 0.3%.", "r²SCAN": 5.08, "PBEsol": 5.5, "RPBE": 4.25}, {"member": "Ru(0001) | Rh(111), in a second orientation", "note": "7:7 cells of Ru:Rh, with their closest rows 22° apart and strains of up to 0.3%.", "r²SCAN": 4.55, "PBEsol": 4.89, "RPBE": 3.76}], "agreement": {"margin": 0.05, "all methods": {"on_each_member's_sign": {"agree": 2, "disagree": 0}, "on_each_pair's_order": {"agree": 1, "disagree": 0}}, "PBEsol against r²SCAN": {"on_each_member's_sign": {"agree": 2, "disagree": 0}, "on_each_pair's_order": {"agree": 1, "disagree": 0}, "mean_difference": 0.38, "mean_absolute_difference_as_percent_of_the_mean_size": 7.9, "mean_absolute_difference_in_changes_between_members_as_percent_of_their_mean_size": 15.1}, "RPBE against r²SCAN": {"on_each_member's_sign": {"agree": 2, "disagree": 0}, "on_each_pair's_order": {"agree": 1, "disagree": 0}, "mean_difference": -0.81, "mean_absolute_difference_as_percent_of_the_mean_size": 16.8, "mean_absolute_difference_in_changes_between_members_as_percent_of_their_mean_size": 7.5}}}]}